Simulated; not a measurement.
{"formula": "K2FeIO6", "space_group": "Fm-3m", "property": "refractive index and optical absorption", "method": {"name": "r²SCAN by independent particles, moved to HSE06's gap, without excitons, local fields, phonons or spin–orbit coupling", "program": "dft", "known_error": "We have no test on magnets, and in our tests on 54 other crystals with direct gaps over 1.2 eV, it missed the refractive index measured below the gap by 3% on average."}, "notes": ["In a magnet one shift for all transitions is crude, and those within an ion's own shell, which colour many such crystals, are missing. Its magnetic order, with its orbitals, has less symmetry than the given structure, and so adds to any difference between polarisations. Domains, or warmth, would average that part out. If p, d or f levels of I form a band edge, spin–orbit coupling mixes them, which can brighten a weak or forbidden transition, though not one that parity forbids, and can shrink the spread between polarisations.", "The onsets share the error of HSE06's gap. In our tests on 44 magnetic insulators of 3d metals, HSE06 missed the measured gap, mostly an edge of absorption, by 0.7 eV on average, and was usually too wide.", "The remaining notes are on the crystal's structure and ground state.", "r²SCAN can choose the wrong magnetic order, or give one to a crystal that really has none."], "caution": "Some of these results are doubtful; see the notes after them.", "structure": {"cell": {"a": 7.84}, "sites": [["K", "8c", 0.25, 0.25, 0.25], ["Fe", "4a", 0, 0, 0], ["I", "4b", 0.5, 0.5, 0.5], ["O", "24e", 0.2588, 0, 0]], "relaxed_in": "r²SCAN", "starting_structure": "a calculated one from the Alexandria database"}, "values": {"refractive_index_at_long_wavelengths": 2.23, "electronic_permittivity": 4.97, "refractive_index_at_589_nm": 2.45, "abbe_number": null, "onset_of_direct_absorption_at_1_per_μm_eV": 2.52, "onset_above_band_gap_eV": 0.2, "onset_of_direct_absorption_at_10_per_μm_eV": 2.94, "direct_absorption_at_589_nm_per_μm": 0, "efficiency_of_an_ideal_solar_cell_0.5_μm_thick_by_direct_absorption_percent": 11.3}, "ground_state": {"method": "r²SCAN", "program": "dft", "energy_above_hull_meV_per_atom": 60, "magnetic_order": "antiferromagnetic"}, "notes_on_the_results": {"notes": ["Every transition is moved up by 0.96 eV, which makes the least direct gap 2.36 eV, as in HSE06. The band gap in HSE06 is 2.32 eV, and without phonons nothing is absorbed between the two.", "The transition across r²SCAN's least direct gap is forbidden or nearly so: its Kane energy 2|p|²/m is under 0.01 eV. The first transition at that point whose mean Kane energy is 1 eV or more lies 1.17 eV higher.", "Some polarisation reaches 1 per μm at 2.48 eV, and at 2.81 eV all of them do, a spread of 0.32 eV.", "Up to 9 eV, the mean ε₂, smoothed by 0.1 eV, has peaks of 6.0 at 3.2 eV and 6.2 at 3.8 eV.", "The mean index rises by 0.3047 from 656 to 486 nm, for an Abbe number of 4.8, which doesn't count, since the crystal absorbs at or near those wavelengths.", "Sunlight (AM1.5G) offers 8.6 mA/cm² above the band gap of 2.32 eV, of which a film 500 nm thick on a mirror, with no reflection at its front, absorbs 6.1. With only the radiative loss of a perfect absorber with that gap, a film's efficiency would be 11.3%.", "The order of its spins splits polarisations that the given structure makes alike, so the spread of the onsets is unsure, and the birefringence may owe something to that order.", "The remaining notes are on the crystal's structure and ground state.", "In its magnetic order, a distortion strains the crystal by up to 0.2%, which is averaged out in the structure that is given.", "Without a U, the gap in r²SCAN of a compound with moments on an open d shell can be several times too narrow."]}, "run_times": {"this_property": ["HSE06 single point with band energies (20 atoms, 32 k-points, bands at 3 k-points, spin-polarised): 40 s on 16 vCPUs (Intel Xeon).", "r²SCAN single point with independent-particle optics (20 atoms, 150 k-points, 75-point k-mesh for the optics, 152 bands, k·p interpolation between the k-points, spin-polarised): 3.0 min on 4 vCPUs (Intel Xeon).", "r²SCAN single point with independent-particle optics (20 atoms, 150 k-points, 1 k-point for the optics, 36 empty bands, spin-polarised): 32 s on 16 vCPUs (Intel Xeon).", "Together these used 31 vCPU-minutes."]}}